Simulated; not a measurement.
{"formula": "Pd2Pt3Cu2", "space_group": "C2/m", "property": "electric field gradients and quadrupole couplings", "method": {"name": "r²SCAN", "program": "our DFT code", "known_error": "These runs use's own PAW data, which differ from the ground state's."}, "notes": ["The gradients are for atoms at rest. Vzz is the tensor's principal value of largest size. A coupling is the size of eQVzz/h, for the isotope's tabulated quadrupole moment Q (Stone, IAEA, INDC(NDS)-0833, 2021). A site's number counts its element's sites in the structure's order.", "Spin–orbit coupling is left out, which can move the gradients at and beside Pt. In our tests it moved some heavy elements' by next to nothing, and Bi's in Bi₂Se₃ by over half."], "caution": "Some of these results are doubtful; see the notes after them.", "structure": {"cell": {"a": 12.646, "b": 2.7, "c": 6.649, "beta": 118.34}, "sites": [["Pd", "4i", 0.363, 0, 0.1743], ["Pt", "2a", 0, 0, 0], ["Pt", "4i", 0.2972, 0, 0.711], ["Cu", "4i", 0.0711, 0, 0.4326]], "relaxed_in": "r²SCAN", "starting_structure": "a calculated one from the Alexandria database"}, "values": {"sites": {"Pd": {"Vzz_1e21_V_per_m2": -1.31, "asymmetry": 0.18, "isotope": "105Pd", "quadrupole_coupling_size_MHz": 20.8, "highest_NQR_line_MHz": 6.21}, "Pt1": {"Vzz_1e21_V_per_m2": -7.0, "asymmetry": 0.0, "Vzz_axis": "along c"}, "Pt2": {"Vzz_1e21_V_per_m2": -4.8, "asymmetry": 0.26, "Vzz_axis": "at 57° to its shortest bond (to Cu)"}, "Cu": {"Vzz_1e21_V_per_m2": 1.45, "asymmetry": 0.3, "isotope": "63Cu", "quadrupole_coupling_size_MHz": 7.71, "highest_NQR_line_MHz": 3.91}}}, "ground_state": {"method": "r²SCAN", "program": "our DFT code", "energy_above_hull_meV_per_atom": 61, "magnetic_order": "none"}, "notes_on_the_results": {"notes": ["At Pt1, a coarser mesh of k-points changes the gradient by 6%.", "At Pt2, a coarser mesh of k-points changes the gradient by 7%.", "By Löwdin's projections in our DFT code, Pt1's d orbitals hold 8.99 electrons, and dxy + dx²−y² − (dxz + dyz)/2 − dz² is −0.21, with z along the axis of Vzz; Pt2's d orbitals hold 9.02 electrons, and dxy + dx²−y² − (dxz + dyz)/2 − dz² is −0.18, with z along the axis of Vzz. These counts move charge from anions to cations, so they compare only between sites with like neighbours, and to about 0.03 electron. A positive imbalance makes Vzz more positive, but uneven p orbitals, which aren't counted, often outweigh it.", "The gradient at Pd, Pt1 and Pt2 is what is left of large parts that cancel. In our repeats of gradients over 0.3 × 10²¹ V/m² that passed our other checks, our DFT code's and VASP's sizes differed by over a quarter at 3 of 36 sites of Pd.", "At Pd and Cu, a coarser mesh of k-points may change the gradient by up to a quarter, or by 0.04 × 10²¹ V/m² where it is small.", "We haven't compared a gradient at Pt1 and Pt2 with measurement, so the known error doesn't cover it.", "The remaining notes are on the crystal's structure and ground state.", "The crystal's relaxation began in space group P-1 with 7 atoms in the primitive cell, and ended within 0.03 Å of the higher symmetry of space group C2/m.", "Another structure of this formula, one from Alexandria in space group C2/m too but with its atoms arranged differently, lies 41 meV per atom below the crystal."]}, "run_times": {"this_property": ["Our DFT code, r²SCAN single point with electric field gradients (7 atoms, 4,200 k-points): 3.5 min on 16 vCPUs (Intel Xeon).", "Our DFT code, r²SCAN single point with electric field gradients on a coarser k-mesh as a check (7 atoms, 1,920 k-points): 30 s on 16 vCPUs (Intel Xeon).", "Our DFT code, r²SCAN single point (7 atoms, 960 k-points): 59 s on 16 vCPUs (Intel Xeon).", "Together these used 80 vCPU-minutes."]}}